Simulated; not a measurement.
{"formula": "RbK2SbCl6", "space_group": "R3", "property": "Mössbauer parameters", "of": {"nucleus": "121Sb"}, "method": {"name": "r²SCAN+rVV10", "program": "dft", "known_error": "In our tests its isomer shifts missed 16 measured ones by 0.5 mm/s on average, and its quadrupole couplings missed 83 measured ones of various elements, three of them Sb's, by 10% in the median."}, "notes": ["The parameters are for atoms at rest. Velocities are for the γ ray of 37.13 keV. The coupling is eQVzz, for the ground level's tabulated quadrupole moment Q of −543 mb (Stone, IAEA, INDC(NDS)-0833, 2021).", "The isomer shift is against InSb, from the density at the nucleus by a straight line that is fitted to the measured shifts of 16 sites. In our tests that line put InSb itself at +0.47 mm/s, and not at zero. How well it ranks similar crystals hasn't been tested.", "Spin–orbit coupling is left out, which can move the gradients at and beside Sb. In our tests it moved some heavy elements' by next to nothing, and Bi's in Bi₂Se₃ by over half.", "The remaining notes are on the crystal's structure and ground state.", "The gap of a halide in r²SCAN+rVV10 is typically 25 to 35% too narrow, by our tests.", "With spin–orbit coupling a gap in r²SCAN+rVV10 is usually too narrow, so it needn't be nearer the real one than the gap without."], "values": {"sites": {"Sb": {"isomer_shift_mm_per_s": -10.53, "quadrupole_coupling_mm_per_s": 0.69, "Vzz_1e21_V_per_m2": -1.58, "asymmetry": 0, "Vzz_axis": "along c"}}}, "structure": {"cell": {"a": 7.746, "c": 19.252}, "sites": [["Rb", "3a", 0, 0, 0], ["K", "3a", 0, 0, 0.211], ["K", "3a", 0, 0, 0.7259], ["Sb", "3a", 0, 0, 0.5128], ["Cl", "9b", 0.0037, 0.7384, 0.5975], ["Cl", "9b", 0.0492, 0.3432, 0.109]], "relaxed_in": "r²SCAN+rVV10", "starting_structure": "a calculated one from the Alexandria database"}, "ground_state": {"method": "r²SCAN+rVV10", "program": "dft", "energy_above_hull_meV_per_atom": 46, "magnetic_order": "none"}, "notes_on_the_results": {"notes": ["By Löwdin's projections, Sb's valence shell holds 1.95 s and 1.90 p electrons, of which the p orbital along the axis of Vzz holds 0.64 electrons, and the two across it 0.63 each on average. These counts move charge from anions to cations, so they compare only between sites with like neighbours, and to about 0.03 electron. In our tests an imbalance of under 0.2 electron followed the gradient poorly. In a few test crystals an s electron was worth about −19 mm/s of shift, and a p electron +1."]}, "run_times": {"this_property": ["r²SCAN+rVV10 single point with electric field gradients (10 atoms, 5×5×5 k-mesh): 29 s on 4 vCPUs (Intel Xeon).", "r²SCAN+rVV10 single point (10 atoms, 5×5×5 k-mesh): 36 s on 4 vCPUs (Intel Xeon).", "Together these used 4.3 vCPU-minutes."]}}